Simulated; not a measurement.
{"formula": "CeMgGa", "space_group": "P-62m", "property": "altermagnetism and spin splitting", "method": {"name": "r²SCAN", "program": "dft", "known_error": "Its classing of a given order agreed with a second analysis for all 137 antiferromagnets in our tests, so it is as sure as the calculated order and structure."}, "notes": ["These values belong to the calculated collinear order, which may well not be the real one, and another order would have others.", "The remaining notes are on the crystal's structure and ground state.", "r²SCAN leaves the 4f electron of trivalent Ce at the Fermi level, which can make an insulator a metal. A partly filled 4f shell has several states in r²SCAN, and a calculation can end in one that is up to 0.1 eV per atom above the lowest.", "r²SCAN can give a metal moments that are too large, or that the real one lacks, and can choose the wrong order."], "caution": "The crystal's structure or ground state is in some doubt; see the notes after the results.", "structure": {"cell": {"a": 7.489, "c": 4.587}, "sites": [["Ce", "3f", 0.4235, 0, 0], ["Mg", "3g", 0.7583, 0, 0.5], ["Ga", "1a", 0, 0, 0], ["Ga", "2d", "1/3", "2/3", 0.5]], "relaxed_in": "r²SCAN", "starting_structure": "a measured one from the Crystallography Open Database"}, "values": {"is_altermagnet": false, "largest_spin_moment_within_a_sphere_μB": 1.04}, "ground_state": {"method": "r²SCAN", "program": "dft", "energy_above_hull_meV_per_atom": 0, "magnetic_order": "antiferromagnetic", "kind_of_order_is_decided_in_this_method": false}, "notes_on_the_results": {"notes": ["In the calculated order, spins are parallel out to 3.87 Å, and opposed in all of the Ce–Ce pairs at 4.59 Å and in none at 5.49 Å. The real crystal's pattern can be another.", "It isn't an altermagnet, since a translation takes one spin's atoms to the other's, which makes the two spins' bands the same at every k-point. None of the orders that were searched is one.", "The remaining notes are on the crystal's structure and ground state.", "The magnetic order is undecided, since the states that were compared may fill their orbitals differently."]}}